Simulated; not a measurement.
{"formula": "Pt2CuAl", "space_group": "P4/mmm", "property": "surface energy and work function", "of": {"face": "(1 0 0)", "terminations": ["PtAl, with PtCu at 1.98 Å beneath it as cut", "PtCu, with PtAl at 1.98 Å beneath it as cut"]}, "method": {"name": "r²SCAN on a slab", "program": "dft", "known_error": "In our r²SCAN tests, work functions were 0.2 eV too low on average and up to 0.7 (37 faces of 16 crystals), and five elements' mean surface energies within 21% of measurement; compounds' are untested."}, "notes": ["The surface stress is rough: in our test on one face of a metal, it went from 0.8 to 1.9 N/m with the mesh and the thickness.", "The cut breaks 14.4 Cu–Al (2.80 Å), 14.4 Pt–Al (2.64 Å), 14.4 Pt–Cu (2.64 Å) and 14.4 Pt–Pt (2.80 Å) bonds per nm², for the two new faces together.", "The slab's two sides differ, so its energy and stress are their means, and any pair of numbers is in the order of the terminations.", "The slab is bare and stoichiometric. A learned potential (PET-OMat) chose its cut and starting positions, from which r²SCAN relaxed it, with its middle held. A reconstruction may have been missed, and no other thickness was tried.", "The values leave out spin–orbit coupling.", "The remaining notes are on the crystal's structure and ground state.", "A real form can lie above another if it is made at high pressure or temperature. DFT can also misrank two forms, as r²SCAN puts rutile above anatase, and hcp Co above bcc."], "caution": "The crystal's structure or ground state is in some doubt; see the notes after the results.", "structure": {"cell": {"a": 3.966, "c": 3.497}, "sites": [["Pt", "2e", 0, 0.5, 0.5], ["Cu", "1a", 0, 0, 0], ["Al", "1c", 0.5, 0.5, 0]], "relaxed_in": "r²SCAN", "starting_structure": "a calculated one from the Materials Project", "slab": {"atoms": 16, "thickness_A": 15.9, "surface_cell": {"a": 3.5, "b": 3.97, "gamma": 90.0}}}, "values": {"mean_surface_energy_J_per_m2": 2.12, "work_function_eV": [4.94, 4.86], "mean_tensile_surface_stress_averaged_over_directions_N_per_m": 2.3, "outer_atoms_move_out_from_slab_middle_A": [{"Pt": -0.02, "Al": 0.0}, {"Pt": -0.12, "Cu": 0.0}]}, "ground_state": {"method": "r²SCAN", "program": "dft", "energy_above_hull_meV_per_atom": 12, "magnetic_order": "none"}, "notes_on_the_results": {"notes": ["The remaining notes are on the crystal's structure and ground state.", "The crystal lies 12 meV per atom above another structure of this formula, one from Alexandria in space group I4/mmm."]}, "run_times": {"this_property": ["The learned potential PET-OMat, first guess at the structure, which DFT may not use (4 atoms): 13 s on 4 vCPUs (AMD EPYC).", "The learned potential PET-OMat, screening and relaxations of candidate slabs, 3 runs (at most 112 atoms): from 25 s (1 face) to 2.8 min (13 faces) on 16 vCPUs, summing to 3.7 min.", "r²SCAN relaxation in a fixed cell, 5 runs (cell with vacuum): from 16 s (16 atoms, 100 k-points, 4 steps) to 46 s (32 atoms, 49 k-points, 4 steps) on 16 vCPUs (AMD EPYC), summing to 2.4 min.", "r²SCAN single point, 4 runs (cell with vacuum): from 34 s (28 atoms, 121 k-points) to 57 s (32 atoms, 100 k-points) on 16 vCPUs (AMD EPYC), summing to 2.9 min.", "r²SCAN single point, 5 runs: from 15 s (4 atoms, 3,724 k-points) to 47 s (16 atoms, 196 k-points, cell with vacuum) on 4 vCPUs (AMD EPYC), summing to 2.4 min.", "Together these used 2.6 vCPU-hours.", "These runs were for 5 cuts of its faces together."]}}